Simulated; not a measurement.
{"formula": "YVF6", "space_group": "Fm-3m", "property": "phonon spectrum", "method": {"name": "harmonic phonons by finite displacements in r²SCAN+U", "program": "Our DFT code for the forces and phonopy 4.13 for the interpolation, with our own scripts for the force constants and sums", "known_error": "In our tests of r²SCAN, 11 of 136 crystals with a measured structure had an imaginary mode, and in 7 crystals whose lowest mode was at 20i to 73i cm⁻¹, VASP's lay within 9 cm⁻¹ of it."}, "notes": ["The force constants are from frozen waves at 4 distinct wavevectors, on a superlattice that is at least 11 Å across.", "Its magnetic state has less symmetry than its space group, as has any distortion that comes with it, which can split modes, and where it makes two kinds of one named point, the softer is listed.", "The LO–TO splitting is from Born charges and ε∞ found by perturbation theory in our DFT code with PBEsol+U, on the crystal as relaxed in PBEsol+U, with a U of 2.4 eV on V, so the longitudinal modes and the highest frequency are less sure than the rest.", "The optical frequencies at Γ are without the shift of the longitudinal modes.", "The zone's boundary is listed only where a wave doubles the cell.", "The dispersion's lines are in the reciprocal axes of the conventional cell, and run from Γ up to the wave that doubles the primitive cell. A point with * is interpolated, which is least sure for the lowest branches, and can make a real mode imaginary. At ζ = 0 the longitudinal modes have their shift for that direction. The moments make some equivalent directions unlike. Each line is only one of those, and its indices don't say which.", "A negative frequency is an imaginary one.", "The remaining notes are on the crystal's structure and ground state.", "In our tests on five chlorides and bromides, the gap in r²SCAN with a U was up to 1.5 eV too narrow. We have tested no fluoride, whose gap may be several eV too narrow.", "r²SCAN+U can choose the wrong magnetic order, or give one to a crystal that really has none."], "caution": "Some of these results are doubtful; see the notes after them.", "structure": {"cell": {"a": 8.222}, "sites": [["Y", "4a", 0, 0, 0], ["V", "4b", 0.5, 0.5, 0.5], ["F", "24e", 0.2641, 0, 0]], "relaxed_in": "r²SCAN+U (U = 1 eV on V)", "starting_structure": "a calculated one from the Open Quantum Materials Database"}, "values": {"has_imaginary_modes": true, "most_imaginary_frequency_cm-1": -23, "most_imaginary_at": "Γ", "highest_frequency_cm-1": 655, "optical_frequencies_at_gamma_cm-1": [-23, -20, -20, 141, 141, 174, 186, 196, 196, 233, 234, 234, 329, 342, 342, 399, 399, 491, 498, 498, 639], "highest_longitudinal_frequency_at_gamma_cm-1": 649, "frequencies_at_zone_boundary_cm-1": {"X": [-20, 51, 56, 96, 122, 123, 149, 155, 170, 175, 182, 187, 190, 190, 239, 345, 353, 373, 386, 493, 500, 504, 558, 619], "L": [64, 72, 72, 114, 114, 161, 171, 178, 178, 185, 186, 186, 215, 215, 255, 312, 312, 316, 369, 369, 515, 515, 629, 650]}, "dispersion_cm-1": {"(ζ, 0, 0)": {"ζ = 0": [-23, -20, -20, 0, 0, 0, 141, 142, 174, 189, 196, 233, 234, 234, 234, 329, 342, 343, 399, 399, 493, 498, 639, 647], "ζ = 1/4*": [-21, 22, 24, 32, 33, 84, 142, 144, 174, 188, 195, 228, 229, 234, 237, 319, 338, 344, 397, 402, 493, 498, 636, 646], "ζ = 1/2*": [-20, 41, 42, 71, 73, 139, 144, 151, 176, 185, 191, 214, 216, 217, 236, 317, 342, 349, 392, 419, 494, 499, 630, 634], "ζ = 3/4*": [-20, 49, 53, 105, 106, 140, 147, 155, 169, 178, 181, 184, 199, 202, 238, 343, 352, 356, 388, 460, 494, 500, 596, 624], "ζ = 1": [-20, 51, 56, 96, 122, 123, 149, 155, 170, 175, 182, 187, 190, 190, 239, 345, 353, 373, 386, 493, 500, 504, 558, 619]}, "(ζ, ζ, 0)": {"ζ = 0": [-23, -20, -20, 0, 0, 0, 141, 143, 174, 186, 196, 233, 234, 234, 235, 329, 342, 343, 399, 399, 491, 498, 639, 649], "ζ = 1/4*": [29, 34, 40, 45, 82, 95, 139, 148, 178, 188, 195, 220, 229, 230, 242, 314, 331, 343, 384, 398, 495, 504, 635, 651], "ζ = 1/2*": [67, 67, 70, 79, 122, 138, 149, 158, 186, 186, 193, 196, 215, 220, 237, 297, 325, 352, 369, 410, 497, 512, 628, 640], "ζ = 3/4*": [44, 87, 95, 102, 110, 110, 150, 158, 173, 175, 184, 194, 201, 203, 228, 327, 345, 366, 376, 454, 498, 506, 600, 623], "ζ = 1": [-20, 51, 56, 96, 122, 123, 149, 155, 170, 175, 182, 187, 190, 190, 239, 345, 353, 373, 386, 493, 500, 504, 558, 619]}, "(ζ, ζ, ζ)": {"ζ = 0": [-23, -20, -20, 0, 0, 0, 141, 142, 174, 187, 196, 233, 234, 234, 235, 329, 342, 343, 399, 399, 491, 498, 639, 649], "ζ = 1/8*": [12, 17, 19, 45, 45, 54, 140, 145, 175, 187, 196, 229, 231, 231, 239, 325, 338, 341, 394, 394, 495, 501, 637, 650], "ζ = 1/4*": [40, 47, 48, 84, 85, 103, 137, 153, 178, 190, 197, 219, 224, 225, 246, 314, 328, 337, 383, 383, 501, 507, 634, 653], "ζ = 3/8*": [58, 65, 66, 111, 114, 132, 144, 164, 182, 192, 200, 203, 215, 216, 253, 301, 316, 332, 372, 373, 507, 513, 631, 655], "ζ = 1/2": [65, 71, 72, 119, 124, 131, 170, 177, 185, 186, 187, 197, 212, 213, 256, 295, 311, 331, 368, 369, 509, 515, 630, 655]}}, "density_of_states": {"bin_width_cm-1": 40, "percent_of_modes": [2, 9, 10, 10, 18, 12, 1, 3, 8, 6, 2, 1, 8, 0, 0, 6, 1], "percent_imaginary": 0.4}, "mean_frequency_cm-1": null, "zero_point_energy_meV_per_atom": null, "vibrational_entropy_J_per_K_mol_atoms": null, "isochoric_heat_capacity_J_per_K_mol_atoms": null}, "ground_state": {"method": "r²SCAN+U", "program": "our DFT code", "energy_above_hull_meV_per_atom": 53, "magnetic_order": "ferromagnetic", "kind_of_order_is_decided_in_this_method": false}, "notes_on_the_results": {"notes": ["Those differ slightly, which adds to the error of any difference between the runs, and can by itself fail a check.", "There are imaginary modes at 2 of the 4 wavevectors that were calculated. The lowest calculated mode is 23i cm⁻¹ at Γ. It has 100% of its kinetic energy on F. F moves furthest. So the crystal would probably distort at 0 K, unless zero-point motion prevents it. Heat can make such a structure stable, which harmonic phonons can't show.", "The sums over the modes don't count as values, since they need every mode to be real. With every imaginary mode, which is 0.4% of all, taken as a real one of the same size, the sums over the zone give a mean frequency of 262 cm⁻¹, a zero-point energy of 48.7 meV per atom, and at 298 K an entropy of 27.1 and a heat capacity of 21.2 J/(K·mol of atoms). The lowest gap in the spectrum runs from 256 to 295 cm⁻¹.", "The forces are those of its calculated ferromagnetic order at 0 K.", "Its d or f orbitals are ordered, and how its modes split depends on which of their states the search found.", "The remaining notes are on the crystal's structure and ground state.", "The magnetic order is undecided, since the lowest states are too close to rank with confidence.", "The gap depends on the order: in r²SCAN+U and on the same k-points, another state, with opposed spins and no net moment, has a gap that is 0.12 eV wider."]}, "run_times": {"this_property": ["Our DFT code, r²SCAN+U single point (8 atoms, 6×6×6 k-mesh, spin-polarised): 17 s on 4 vCPUs (Intel Xeon).", "Our DFT code, r²SCAN+U single point, 27 runs (spin-polarised): from 21 s (8 atoms, 6×6×6 k-mesh) to 47 s (16 atoms, 108 k-points) on 16 vCPUs (AMD EPYC), summing to 15 min.", "Our DFT code, PBEsol+U single point (8 atoms, 4×4×4 k-mesh, spin-polarised): 6 s on 4 vCPUs (AMD EPYC).", "Our DFT code, PBEsol+U search for the lowest filling of the orbitals, 2 runs (8 atoms, 16 k-points, spin-polarised, light settings): 4 to 16 s each on 4 vCPUs (AMD EPYC).", "Our DFT code, PBEsol+U single point, 7 runs (8 atoms, spin-polarised): from 6 s to 9 s (both of those: 4×4×4 k-mesh) on 4 vCPUs, summing to 49 s.", "Our DFT code, PBEsol+U relaxation (8 atoms, 4×4×4 k-mesh, spin-polarised, 8 steps): 16 s on 4 vCPUs (AMD EPYC).", "Our DFT code, PBEsol+U relaxation (8 atoms, 300 k-points, spin-polarised, 2 steps): 12 s on 16 vCPUs (AMD EPYC).", "Our DFT code, PBEsol+U single point with band energies, 2 runs (8 atoms, 300 k-points, spin-polarised): 8 s (bands at 69 k-points) and 11 s (bands at 134 k-points) on 16 vCPUs (AMD EPYC).", "Our DFT code, PBEsol+U DFPT permittivity and Born charges with their ground state (8 atoms, 5×5×5 k-mesh, further k-points of its own for the field's response, spin-polarised): 46 s on 16 vCPUs (AMD EPYC).", "phonopy, phonon spectrum and thermal properties from given force constants (8 atoms): 2 s on 4 vCPUs (Intel Xeon).", "phonopy, phonon density of states from given force constants (8 atoms): 2 s on 4 vCPUs (Intel Xeon).", "phonopy, phonon dispersion from given force constants (8 atoms): 2 s on 4 vCPUs (Intel Xeon).", "Together these used 4.6 vCPU-hours."]}}